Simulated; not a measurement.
{"formula": "UAl3", "space_group": "Pm-3m", "property": "relaxed structure and ground state", "method": {"name": "MS2", "program": "VASP 6.6.1", "in_general": "The crystal is relaxed with density functional theory in VASP, a plane-wave PAW code, using MS2, a meta-GGA functional, with spin. DFT starts from a learned potential's guess (PET-MAD or PET-OMat) where that lies near the starting structure, and from the starting structure too where the guess goes far. A few collinear magnetic orders are tried wherever a moment survives, and the relaxation keeps the starting symmetry unless such an order lowers it. All this is at 0 K, for perfectly ordered crystals, without zero-point energy, spin–orbit coupling, a Hubbard U or long-range dispersion forces. VASP gives the energies, forces and stresses, and our own optimiser moves the atoms and the cell, with the stress corrected for the finite cutoff. In our tests, runs on one structure settled in states up to 0.17 eV per atom apart, and volumes were up to 8% too small.", "caveats": ["The moments on uranium are the spins alone, without the orbital moment, which opposes the spin and is usually as large or larger. The real moments on uranium, and their order, may be quite different, and in many such metals they vanish.", "Spin–orbit coupling, which is left out, splits the 5f bands of uranium, and DFT can miss strong correlation in them, so the real states at the Fermi level may be quite different.", "In our tests on magnetic metals, MS2's runs in VASP on one structure settled in states up to 0.17 eV per atom apart."]}, "notes": ["The moments on uranium are the spins alone, without the orbital moment, which opposes the spin and is usually as large or larger. The real moments on uranium, and their order, may be quite different, and in many such metals they vanish.", "Uranium has no stable isotope, so this crystal is radioactive."], "caution": "Some of these results are doubtful; see the notes after them.", "values": {"volume_Å3_per_atom": 19.04, "density_g_per_cm3": 6.95, "formation_energy_eV_per_atom": -0.097, "band_gap_eV": 0.0, "magnetic_order": "antiferromagnetic", "net_spin_moment_μB_per_formula_unit": 0.0, "largest_atomic_spin_moment_μB": 2.09}, "structure": {"cell": {"a": 4.239}, "sites": [["U", "1a", 0, 0, 0], ["Al", "3c", 0, 0.5, 0.5]], "relaxed_in": "MS2", "starting_structure": "a calculated one from the Materials Project", "before_relaxation": {"space_group": "Pm-3m", "cell": {"a": 4.28}, "sites": [["U", "1a", 0, 0, 0], ["Al", "3c", 0, 0.5, 0.5]]}}, "notes_on_the_results": {"notes": ["Relaxed UAl₃: space group Pm-3m, 4 atoms in the primitive cell, 19.04 Å³ per atom, 6.95 g/cm³", "Neighbours: U has 12 Al at 3.00 Å [cuboctahedron]. Al has 4 U at 3.00 Å and 8 Al at 3.00 Å [cuboctahedron].", "Formation energy: −0.097 eV per atom, from α-U (space group Cmcm) and fcc Al (space group Fm-3m).", "Magnetism: antiferromagnetic, with no net moment. Spins are opposed in all of the U–U pairs at 4.24 Å and in none at 6.00 Å. The spins form alternating (111) layers, 2.4 Å apart. The moments within atomic spheres, whose radii are about 0.4 of each atom's shortest bond and so grow with it, are U ±2.09 μB.", "This is the lowest state found from five collinear starts. On the structure relaxed from parallel spins, rougher runs with fewer k-points give the states these energies in meV per U, by the share of U–U pairs that are opposed: this order (all at 4.24 Å), −142; 2/3 at 4.24 Å, −63; 1/3 at 4.24 Å, −33; parallel, 0. With the full k-points, and relaxed only where that promised a gain, this state lies 137 meV per U below parallel spins. Relaxing this order promised next to no gain, so its structure is the one to which the parallel start relaxed. The list leaves out the state without moments, which lies at +231.", "The fillings of the 5f orbitals in these states weren't compared, so some of the difference between them may not be a coupling of the spins. A test from parallel spins can end in the filling that they have here, and so can't rule that out.", "Band gap (MS2): none, so it is a metal. The density of states at the Fermi level, averaged over about 0.1 eV, is 0.70 per eV per atom. Spin–orbit coupling, which is left out, splits the 5f bands of uranium, and DFT can miss strong correlation in them, so the real states at the Fermi level may be quite different."]}, "run_times": {"this_calculation": ["VASP, MS2 single point, 8 runs: from 16 s (4 atoms, 500 k-points, light settings) to 3.5 min (8 atoms, 7×7×7 k-mesh, spin-polarised) on 4 vCPUs (AMD EPYC), summing to 11 min.", "The learned potential PET-OMat, finite-difference Hessian to precondition DFT's relaxation, 2 runs (4 atoms): 9 to 13 s each on 4 vCPUs (AMD EPYC).", "VASP, MS2 relaxation (4 atoms, 256 k-points, spin-polarised, 3 steps): 2.1 min on 4 vCPUs (AMD EPYC).", "VASP, MS2 relaxation (4 atoms, 1,458 k-points, spin-polarised, 3 steps): 3.9 min on 16 vCPUs (AMD EPYC).", "VASP, MS2 single point with band energies (8 atoms, 7×7×7 k-mesh, bands at 47 k-points, spin-polarised): 2.3 min on 16 vCPUs (AMD EPYC).", "Together these used 2.6 vCPU-hours."]}}